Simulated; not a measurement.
{"material": "amorphous Fe₃₄Co₂₈P₂₄Si₁₄", "nominal_atomic_percent": {"Co": 28.0, "Fe": 34.0, "P": 24.0, "Si": 14.0}, "how_its_cells_were_made": "The learned potential PET-OMat-S 1.0 cooled 4 melts of about 100 atoms (starting temperature 1500 to 1700 K) at 16 to 19 K/ps, with its pressure corrected to DFT's, to 45% of their starting temperature, and then to 300 K in a few ps. VASP, in r²SCAN at one k-point, with collinear spin from a ferromagnetic start, then relaxed each glass's atoms and volume at 0 K. So fast a quench leaves more disorder than a real glass has, and the composition may really crystallise or unmix.", "cell": "Number 1 of 4. One cell's values scatter about the glass's.", "atoms_in_the_cell": {"Co": 28, "Fe": 34, "P": 24, "Si": 14}, "structure": {"method": "A learned potential's quench, relaxed in r²SCAN by VASP.", "cubic_cell_side_angstrom": 10.448, "positions_angstrom": {"Co": [[6.31, 8.03, 10.18], [7.73, 4.93, 2.8], [4.71, 4.27, 9.4], [4.97, 3.14, 5.13], [3.69, 8.54, 8.84], [1.07, 4.34, 3.58], [2.53, 8.96, 0.54], [5.19, 2.52, 7.61], [5.57, 0.42, 4.18], [7.02, 7.28, 5.87], [5.19, 8.27, 4.26], [8.43, 0.64, 1.53], [0.9, 7.0, 3.62], [0.77, 3.08, 8.56], [5.51, 6.39, 2.27], [5.9, 6.12, 8.08], [8.99, 3.7, 6.88], [8.05, 7.02, 1.57], [0.33, 9.67, 6.57], [4.86, 8.0, 6.74], [2.21, 0.5, 5.43], [1.31, 7.69, 7.68], [3.35, 0.56, 7.92], [0.97, 1.67, 3.41], [8.98, 6.7, 4.29], [2.88, 4.78, 5.66], [2.8, 2.65, 6.78], [9.98, 0.85, 9.06]], "Fe": [[5.73, 10.25, 8.16], [6.54, 9.08, 2.26], [2.08, 4.97, 9.62], [3.4, 6.33, 7.7], [4.33, 10.28, 2.08], [7.23, 4.07, 8.85], [7.67, 0.78, 5.64], [4.94, 6.06, 5.2], [7.27, 2.55, 3.72], [1.87, 1.09, 10.1], [7.1, 4.75, 5.33], [8.19, 6.65, 9.35], [9.18, 7.6, 7.06], [3.7, 4.1, 2.94], [0.4, 5.6, 5.86], [9.66, 3.13, 2.38], [5.89, 3.84, 1.34], [7.52, 1.49, 8.22], [0.67, 3.15, 5.73], [9.47, 8.95, 2.79], [8.71, 9.13, 5.13], [1.67, 3.18, 1.4], [0.07, 6.54, 0.22], [6.25, 0.15, 0.2], [3.29, 7.77, 2.75], [2.8, 7.48, 5.31], [4.04, 2.18, 0.85], [10.34, 9.45, 0.34], [1.74, 9.71, 3.01], [8.54, 4.58, 0.41], [8.18, 9.35, 9.0], [1.99, 5.79, 1.65], [10.09, 5.44, 8.37], [4.09, 6.53, 10.43]], "P": [[0.96, 8.01, 1.74], [5.75, 4.53, 3.53], [7.7, 2.66, 1.44], [6.26, 9.49, 5.81], [9.12, 2.89, 9.02], [10.02, 7.99, 9.07], [6.74, 8.13, 7.97], [3.6, 9.75, 4.2], [7.99, 5.68, 7.19], [2.1, 7.14, 9.66], [2.73, 5.86, 3.81], [0.25, 4.27, 0.12], [1.67, 4.66, 7.42], [7.06, 7.25, 3.59], [6.95, 2.71, 6.3], [8.9, 10.43, 7.27], [8.12, 9.06, 0.7], [4.65, 8.38, 1.04], [2.38, 0.99, 1.76], [7.69, 0.14, 3.5], [4.67, 4.5, 7.04], [0.28, 7.78, 5.5], [0.24, 10.33, 4.46], [3.55, 4.37, 0.77]], "Si": [[6.4, 5.74, 0.09], [9.26, 4.38, 4.5], [2.84, 9.17, 6.82], [3.13, 2.66, 9.06], [1.17, 1.18, 7.45], [9.89, 5.68, 2.33], [9.45, 1.94, 4.62], [0.05, 1.33, 1.0], [4.39, 1.09, 6.0], [5.02, 2.12, 2.87], [1.5, 9.64, 8.93], [5.86, 2.29, 9.77], [4.0, 0.14, 10.02], [2.67, 2.67, 4.46]]}}, "density": {"method": "The volume that VASP's r²SCAN gave after the learned potential's quench.", "known_error": "Against 31 measured amorphous metals it was 3% high on average, and its root-mean-square error in a change was 9%.", "g_per_cm3": 6.82}}